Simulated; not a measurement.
{"formula": "K8At5Br3", "space_group": "R-3m", "property": "point defect", "of": {"defect": "At on Br's site"}, "method": {"name": "r²SCAN+rVV10 supercell at one k-point, searched from several starting structures in PBEsol, corrected for its size, and set against HSE06's band edges", "program": "VASP 6.6.1, with our DFT code for the band edges and the permittivity, and pydefect 0.10.1 for the correction", "known_error": "This sort of defect wasn't checked systematically, but donors' levels deeper than 0.1 eV were 0.4 eV from measured ones on average, and anion vacancies' 0.6 eV; formation energies were 0.5 eV off for Schottky and Frenkel pairs, nearly all in halides, and a like calculation of neutral oxygen vacancies was 0.8 eV off."}, "notes": ["Charges from +2 to −2 were calculated, in a supercell of 48 atoms whose images lie 9.8 Å apart. There, at one mean-value k-point, away from Γ, VASP relaxed 15 defect structures with PBEsol, and then, with r²SCAN+rVV10, the best at each charge that the defect held. A relaxation stops, often at its first step in the second functional, once it is predicted to gain under 4 meV more in the first or 8 meV in the second, and that gain is counted. One that runs out of steps may have up to 50 meV left. The size correction (after Kumagai and Oba) uses a static permittivity of 5.1.", "An electron that might trap itself beside it wasn't sought. Only the nearest neighbours are listed, so longer bonds may be left out. HSE06 often makes so wide a gap too narrow, by a few tenths of an eV or, in the widest, by over 2 eV, so levels may lie further from one edge or both than is given, and one just inside the true gap may be missed. The edges' error also passes into the formation energies of charged states, and of those with a shallow or localised carrier.", "The remaining notes are on the crystal's structure and ground state.", "Nearly all the compounds of At from which the hull is built are copies of like elements' compounds, so a missing competing phase is likelier than usual.", "Spin–orbit coupling, left out unless a result names it, is strong in At. In our r²SCAN tests it raised four astatides' formation energies by 0.2 eV per At atom, lowered KAtF₄'s by as much, and narrowed the astatides' gaps by up to 0.9 eV.", "The gap in r²SCAN+rVV10 is typically 20 to 30% too narrow, by our tests.", "With spin–orbit coupling a gap in r²SCAN+rVV10 is usually too narrow, so it needn't be nearer the real one than the gap without."], "caution": "Some of these results are doubtful; see the notes after them.", "values": {"host_band_gap_eV": 4.01, "stable_charges": [0], "transition_levels": [], "formation_energy_with_fermi_level_at_valence_band_top_eV": {"0": -0.01}, "formation_energy_with_fermi_level_in_mid_gap_eV": -0.01, "growth_for_these_energies": {"favours_the_defect": "most", "chemical_potentials_from_elements_at_0_K_eV": {"At": -0.1, "Br": -1.08}, "in_equilibrium_with": ["the phases into which the crystal would decompose, in its place", "solid KBr from the Materials Project", "solid KAt (structure by analogy)"]}}, "structure": {"cell": {"a": 9.811, "c": 24.129}, "sites": [["K", "6c", 0, 0, 0.2579], ["K", "18h", 0.1609, 0.8391, 0.5891], ["At", "3a", 0, 0, 0], ["At", "3b", 0, 0, 0.5], ["At", "9d", 0.5, 0, 0.5], ["Br", "9e", 0.5, 0, 0]], "relaxed_in": "r²SCAN+rVV10", "starting_structure": "a guess, made by putting other elements into another crystal's structure, with its cell estimated from like compounds, by learned potentials and a fit to DFT's volumes"}, "ground_state": {"method": "r²SCAN+rVV10", "program": "our DFT code", "energy_above_hull_meV_per_atom": 15, "magnetic_order": "none"}, "notes_on_the_results": {"notes": ["Aligned by the mean electrostatic potential, HSE06's valence-band top lies 0.32 eV below r²SCAN+rVV10's, and its conduction-band bottom 0.11 eV above r²SCAN+rVV10's, whose gap is 3.59 eV with the supercell's settings. These values leave out spin–orbit coupling, which narrows the ground state's gap by 0.81 eV. Unless it is said below, a deep level stays put while those edges move, so its depth changes by that edge's shift.", "At a charge of 0, it has 6 K at 3.51 Å, where Br had 6 K at 3.36 Å. At a charge of +1 the defect has the localised hole. It is shared by two At, which close from 4.89 to 3.57 Å and hold 48% of its orbital each.", "These energies put the crystal 15 meV per atom above its competing phases of other formulas, which is within the functional's error, so it is taken as level with them, which narrows the chemical potentials' range or fixes them.", "The following capture's numbers are only for information, and aren't settled, since the energy of one of its two charges isn't. At a charge of +1 the defect can capture an electron from the conduction-band bottom, which frees 3.31 eV. The atoms then move, by 16.8 amu^½ Å in mass-weighted distance, and give 1.32 eV to phonons, so the emission peaks at 2.00 eV. Of that relaxation, 0.11 eV is the correction for the cell's size, mostly for the ions' polarisation beyond it. The motion and its forces are only those within the cell. By the forces that set off that motion, the phonons' mean energy is 11 meV, and so the Huang–Rhys factor is 121. That makes the band 0.28 eV wide at half its height in the cold, and 0.62 eV at 300 K. The two states' parabolas cross 0.76 eV up, which is the classical barrier to capture without light. Any error in HSE06's gap passes into these energies.", "These further numbers aren't settled. A state at a charge of +2 isn't counted, since this method can't put a further, loosely held hole on the same footing as the trapped first one. If it is counted, then by r²SCAN+rVV10's own states, at +2, +1 and 0, without the trapped one, (+2/+1) lies 0.06 eV above the valence-band top.", "A hole traps itself beside it by 0.70 eV, and in the perfect crystal by 0.66 eV, so the defect hardly binds it, and the energy and levels at a charge of +1 aren't counted.", "These numbers aren't settled, and are only for information. With the Fermi level at the valence-band top, the formation energy came out at −0.71 eV at a charge of +1. A localised carrier's energy is from an orbital of the distorted cell without it, and moves with its band edge from r²SCAN to HSE06. Counted from the valence-band top, the runs put the level (+1/0) at 0.70 eV.", "Br₂ is taken as no richer than at 1000 K and 1 bar, and all else is at 0 K. When neutral it costs about nothing, so it mixes freely with the host."]}, "run_times": {"this_property": ["Our DFT code, r²SCAN single point, 2 runs (16 atoms): 23 s (16 k-points) and 52 s (4×4×4 k-mesh) on 4 vCPUs (Intel Xeon).", "Our DFT code, r²SCAN single point with band energies (16 atoms, 16 k-points, bands at 26 k-points): 18 s on 16 vCPUs (Intel Xeon).", "Our DFT code, r²SCAN single point with band energies, 2 runs (16 atoms): 22 s (16 k-points, bands at 3 k-points) and 43 s (3×3×3 k-mesh, bands at 4 k-points) on 4 vCPUs (Intel Xeon).", "Our DFT code, HSE06 single point (16 atoms, 2×2×2 k-mesh): 39 s on 16 vCPUs (AMD EPYC).", "Our DFT code, r²SCAN DFPT Γ-point phonons, permittivity and Born charges with their ground state (16 atoms, 16 k-points, 144-point k-mesh for the field's response in a reduced basis): 12 min on 16 vCPUs (Intel Xeon).", "pydefect, finite-size charge corrections, 20 runs: 2 to 4 s each on 4 vCPUs, summing to 53 s.", "Its runs, timed or not, include those on the perfect crystal, and any on an element, but not those behind its hull of competing phases."]}}